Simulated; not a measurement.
{"material": "P4/mcc TaTe₄(110) on Pm-3m Fe₄N(110)", "family": "joints between two conductors", "design": {"substrate": "Fe4N", "film": "TaTe4", "fit": 1}, "method": "One abrupt interface between two stoichiometric slabs in vacuum, at 0 K, with the film strained to the substrate. Indices are on the axes of each space group's standard setting. Each crystal was relaxed beforehand in r²SCAN+rVV10 in VASP. The learned potential PET-MAD ranked its faces and endings, and with D3 chose the arrangement, and but for magnetic metals and some other magnets set the film's thinning and inner displacements and each slab's far face, which DFT holds as they are. r²SCAN+rVV10 in our DFT code (PAW, 480 eV, dipole correction) relaxed up to 6 Å on each side of the interface, and the same atoms of each slab alone, for up to three pairs of endings. The values are those of the pair with the highest work of separation less the cost of its two cuts, which is the potential's less what the bare slabs gain in DFT.", "check_against_measurements": {"summary": "The works were compared with published values for 30 pairs. The 6 pairs of solid elements, whose values rest on estimated surface energies, were 0.27 J/m² off (root mean square), but the 24 of a metal on a carbide, nitride or boride, mostly measured as liquid drops and then raised by 28% (the median by which the solid metals' calculated surface energies exceed their liquids' measured surface tensions), were 1.3 J/m² too high on average, and their differences hardly beat predicting none (1.15 against 1.26 J/m²). The work functions of 41 faces, nearly all of elements, were 0.31 eV off, and 0.11 eV too low on average. Works between other compounds, and the distance, are unchecked. About a fifth of the library was added after this comparison: most of its magnets, ordered alloys and semimetals, every crystal of over 24 atoms, and those with Pr, Nd or a noble gas.", "properties": {"work of separation": {"bar": "missed, with an error in a change of 1.18 J/m², against a bar of 0.45 and 1.44 for predicting no change", "least_change_taken_as_resolved": "1.45 J/m²"}, "contact potential": {"bar": "missed, with an error in a change of 0.41 eV, against a bar of 0.30 and 0.82 for predicting no change", "least_change_taken_as_resolved": "0.45 eV"}}}, "warnings": ["r²SCAN often makes a magnetic metal's moments too large, as it may Fe₄N's.", "Nothing tests how far the two crystals would react in time, or whether this interface could be grown. Other faces, endings or oxygen contents can give very different values."], "caution": "Some of these results are doubtful; see the notes after them.", "substrate": {"formula": "Fe4N", "space_group": "Pm-3m", "lattice_lengths_A": [3.789, 3.789, 3.789], "face": "(110)", "cells_in_the_ending": 1, "outer_planes_before_relaxing": "Fe₂, Fe₂N at 1.3 Å, Fe₂ at 2.7 Å", "on_the_relaxed_bare_face": "each element's outermost atom lies at a depth of 0.0 Å for Fe and 1.1 Å for N", "bare_work_function_eV": 4.02}, "film": {"formula": "TaTe4", "space_group": "P4/mcc", "lattice_lengths_A": [6.552, 6.552, 6.866], "face": "(110)", "cells_in_the_ending": 1, "outer_planes_before_relaxing": "Te₂, Te₂ at 1.3 Å, Ta₂ at 2.2 Å", "on_the_relaxed_bare_face": "each element's outermost atom lies at a depth of 0.0 Å for Te and 2.2 Å for Ta", "note": "The lattice lengths are the unstrained crystal's, and the bare levels the strained film's.", "bare_work_function_eV": 3.99}, "fit": "1 cell of TaTe₄(110) on 3 of Fe₄N(110), with [001] along [1-11], in 60.9 Å² and 105 atoms; the film is strained by +0.2% and −4.4% in the plane and +0.1% along its normal", "values": {"work_of_separation_J_per_m2": 2.22, "shortest_distance_across_A": 2.62, "contact_potential_eV": -0.02}, "standard_errors": {}, "definitions": {"work_of_separation_J_per_m2": "The energy to part the interface into two relaxed slabs, with the film still strained.", "shortest_distance_across_A": "The shortest distance between an atom of the substrate and one of the film.", "contact_potential_eV": "The film's work function less the substrate's, on the bare faces that join."}, "search": ["the learned potential PET-MAD, with D3's dispersion, relaxed 30 placings of 3 pairs of endings, and has a work of separation of 3.09 J/m² for this one", "Fe₄N ends, before relaxing and in one cell of its face, in Fe₂, Fe₂N at 1.3 Å, Fe₂ at 2.7 Å", "TaTe₄ ends, before relaxing and in one cell of its face, in Te₂, Te₂ at 1.3 Å, Ta₂ at 2.2 Å", "the potential has no spin, and was given Cr in place of Fe", "in the search, magnetic Fe₄N kept its bulk's structure throughout"], "other_endings": ["in the same DFT with Fe₄N ending in Fe, Fe₂N at 1.3 Å, Fe₂ at 2.7 Å (the cut goes through a plane of Fe₂, and leaves it partly filled, with Fe), which ranks 0.53 J/m² behind: contact potential +0.25 eV and work of separation 1.98 J/m², with a bare work function of 3.74 eV for Fe₄N and Te–Fe nearest across (its joined cell's furthest atom, of Te, moved 2.75 Å; less sure, for a rearranged joined cell and the start of a reaction or of mixing)", "in the same DFT with Fe₄N ending in Fe₂N, Fe₂ at 1.3 Å, Fe₂N at 2.7 Å, which ranks 1.20 J/m² behind: contact potential −0.02 eV and work of separation 1.02 J/m², with a bare work function of 4.01 eV for Fe₄N and Te–Fe nearest across (its joined cell's furthest atom, of Te, moved 2.80 Å; less sure, for a rearranged joined cell and the start of a reaction or of mixing)"], "bonding": "shortest distance across 2.62 Å (Te–Fe, the film's atom first); contacts within 1.17 times their covalent radii and 0.7 Å of both atoms' shortest: Te–Fe 24.6 per nm² at 2.62–3.12 Å", "magnetism": ["bulk Fe₄N is ferromagnetic, with 2.7 to 3.1 µB on Fe and 10.9 µB for each formula unit, which came lowest from 6 collinear starts in VASP's r²SCAN before it was relaxed, by 132 meV for each magnetic atom; longer and non-collinear orders weren't tried, and the real crystal's may differ", "in our DFT code's spheres, which differ from VASP's, its magnetic atoms nearest the interface have 2.8 to 3.0 µB on Fe, against 2.8 µB on Fe at the bare face; inside the slab they have 2.5 to 3.1 µB on Fe", "with spins started as in the bulk, the joined cell has 168.6 µB, and its parts 169.3"], "moments_of_the_structures_atoms_bohr_magnetons": [3.25, 2.59, 0.07, 2.53, 2.53, 3.11, 2.55, 0.09, 2.52, 2.52, 3.12, 2.51, 0.07, 2.51, 2.51, 3.12, 2.49, 0.07, 2.53, 2.52, 3.0, 2.52, 0.07, 2.77, 2.95, 3.25, 2.58, 0.07, 2.53, 2.53, 3.11, 2.55, 0.1, 2.52, 2.52, 3.12, 2.51, 0.07, 2.53, 2.49, 3.12, 2.5, 0.07, 2.56, 2.49, 2.95, 2.69, 0.1, 2.81, 2.79, 3.25, 2.59, 0.07, 2.53, 2.53, 3.11, 2.55, 0.1, 2.52, 2.52, 3.12, 2.51, 0.08, 2.51, 2.46, 3.11, 2.49, 0.07, 2.53, 2.49, 2.95, 2.53, 0.09, 2.85, 2.85, -0.0, -0.0, -0.01, -0.01, -0.0, -0.0, 0.0, 0.0, 0.0, 0.0, 0.0, 0.0, -0.0, -0.0, 0.0, 0.0, 0.01, -0.0, 0.0, 0.01, 0.0, 0.01, -0.01, -0.02, 0.06, 0.03, 0.07, 0.04, 0.06, 0.06], "structure": {"cell_A": [[3.789, 5.359, 0.0], [-7.579, 5.359, 0.0], [0.0, 0.0, 40.32]], "symbols": "Fe Fe N Fe Fe Fe Fe N Fe Fe Fe Fe N Fe Fe Fe Fe N Fe Fe Fe Fe N Fe Fe Fe Fe N Fe Fe Fe Fe N Fe Fe Fe Fe N Fe Fe Fe Fe N Fe Fe Fe Fe N Fe Fe Fe Fe N Fe Fe Fe Fe N Fe Fe Fe Fe N Fe Fe Fe Fe N Fe Fe Fe Fe N Fe Fe Te Te Te Te Ta Ta Te Te Te Te Te Te Te Te Ta Ta Te Te Te Te Te Te Te Te Ta Ta Te Te Te Te", "substrate_atoms": 75, "positions_from_the_learned_potential_A": [[-3.79, 8.04, 6.82], [-3.79, 5.36, 6.82], [-1.89, 5.36, 6.82], [-1.89, 9.38, 8.16], [-1.89, 6.7, 8.16], [-3.79, 5.36, 9.49], [-3.79, 8.04, 9.49], [-1.89, 8.04, 9.49], [-1.89, 6.7, 10.83], [-1.89, 9.38, 10.83], [-3.79, 8.04, 12.17], [-3.79, 5.36, 12.17], [-1.89, 5.36, 12.17], [-1.89, 9.38, 13.51], [-1.89, 6.7, 13.51], [-3.79, 5.36, 14.85], [-3.79, 8.04, 14.85], [-1.89, 8.04, 14.85], [-1.89, 6.7, 16.19], [-1.89, 9.38, 16.19], [-3.79, 8.04, 17.53], [-3.79, 5.36, 17.53], [-1.89, 5.36, 17.53], [-1.89, 9.38, 18.87], [-1.89, 6.7, 18.87], [-0.0, 2.68, 6.82], [0.0, 0.0, 6.82], [-5.68, 5.36, 6.82], [1.89, 4.02, 8.16], [-5.68, 6.7, 8.16], [0.0, 0.0, 9.49], [-0.0, 2.68, 9.49], [1.89, 2.68, 9.49], [-5.68, 6.7, 10.83], [1.89, 4.02, 10.83], [-0.0, 2.68, 12.17], [0.0, 0.0, 12.17], [-5.68, 5.36, 12.17], [1.89, 4.02, 13.51], [-5.68, 6.7, 13.51], [0.0, 0.0, 14.85], [-0.0, 2.68, 14.85], [1.89, 2.68, 14.85], [-5.68, 6.7, 16.19], [1.89, 4.02, 16.19], [-0.0, 2.68, 17.53], [0.0, 0.0, 17.53], [-5.68, 5.36, 17.53], [1.89, 4.02, 18.87], [-5.68, 6.7, 18.87], [0.0, 8.04, 6.82], [-0.0, 5.36, 6.82], [1.89, 5.36, 6.82], [-1.89, 4.02, 8.16], [1.89, 6.7, 8.16], [-0.0, 5.36, 9.49], [0.0, 8.04, 9.49], [-1.89, 2.68, 9.49], [1.89, 6.7, 10.83], [-1.89, 4.02, 10.83], [0.0, 8.04, 12.17], [-0.0, 5.36, 12.17], [1.89, 5.36, 12.17], [-1.89, 4.02, 13.51], [1.89, 6.7, 13.51], [-0.0, 5.36, 14.85], [0.0, 8.04, 14.85], [-1.89, 2.68, 14.85], [1.89, 6.7, 16.19], [-1.89, 4.02, 16.19], [0.0, 8.04, 17.53], [-0.0, 5.36, 17.53], [1.89, 5.36, 17.53], [-1.89, 4.02, 18.87], [1.89, 6.7, 18.87], [-3.45, 5.91, 33.5], [-0.61, 7.92, 33.5], [-1.34, 4.42, 32.51], [-2.72, 9.41, 32.52], [-3.92, 4.24, 31.26], [-2.03, 6.92, 31.26], [-4.82, 6.88, 30.56], [0.76, 6.95, 30.56], [-2.28, 5.08, 29.06], [-1.79, 8.75, 29.06], [0.08, 3.42, 29.04], [3.43, 5.06, 29.05], [-4.97, 6.97, 27.67], [0.91, 6.86, 27.67], [-0.14, 1.55, 26.82], [1.76, 4.23, 26.82], [-0.98, 4.18, 25.97], [-3.08, 9.65, 25.97], [1.41, 2.45, 24.57], [2.01, 6.04, 24.62], [-3.77, 6.2, 24.31], [-0.45, 7.56, 24.53], [-1.27, 4.41, 22.79], [-2.89, 9.72, 23.05], [-4.0, 4.03, 22.58], [-2.16, 7.1, 22.17], [0.02, 2.6, 20.23], [0.05, 7.3, 20.46], [-3.82, 5.44, 20.24], [-3.81, 8.64, 20.3]], "relaxed_positions_A": [[-3.79, 8.04, 6.82], [-3.79, 5.36, 6.82], [-1.89, 5.36, 6.82], [-1.89, 9.38, 8.16], [-1.89, 6.7, 8.16], [-3.79, 5.36, 9.49], [-3.79, 8.04, 9.49], [-1.89, 8.04, 9.49], [-1.89, 6.7, 10.83], [-1.89, 9.38, 10.83], [-3.79, 8.04, 12.17], [-3.79, 5.36, 12.17], [-1.89, 5.36, 12.17], [-1.89, 9.38, 13.51], [-1.89, 6.7, 13.51], [-3.78, 5.38, 14.84], [-3.78, 8.04, 14.83], [-1.89, 8.03, 14.87], [-1.89, 6.68, 16.25], [-1.88, 9.43, 16.16], [-3.71, 7.91, 17.42], [-3.73, 5.23, 17.43], [-1.87, 5.27, 17.61], [-1.6, 8.92, 18.56], [-1.59, 6.57, 19.04], [0.0, 2.68, 6.82], [0.0, 0.0, 6.82], [-5.68, 5.36, 6.82], [1.89, 4.02, 8.16], [-5.68, 6.7, 8.16], [0.0, 0.0, 9.49], [0.0, 2.68, 9.49], [1.89, 2.68, 9.49], [-5.68, 6.7, 10.83], [1.89, 4.02, 10.83], [0.0, 2.68, 12.17], [0.0, 0.0, 12.17], [-5.68, 5.36, 12.17], [1.89, 4.02, 13.51], [-5.68, 6.7, 13.51], [0.02, 0.03, 14.9], [0.01, 2.7, 14.84], [1.91, 2.65, 14.85], [-5.67, 6.7, 16.28], [1.95, 3.98, 16.18], [-0.08, 2.42, 17.36], [0.02, -0.16, 17.59], [-5.64, 5.32, 17.64], [1.65, 3.5, 18.61], [-5.08, 6.61, 19.02], [0.0, 8.04, 6.82], [0.0, 5.36, 6.82], [1.89, 5.36, 6.82], [-1.89, 4.02, 8.16], [1.89, 6.7, 8.16], [0.0, 5.36, 9.49], [0.0, 8.04, 9.49], [-1.89, 2.68, 9.49], [1.89, 6.7, 10.83], [-1.89, 4.02, 10.83], [0.0, 8.04, 12.17], [0.0, 5.36, 12.17], [1.89, 5.36, 12.17], [-1.89, 4.02, 13.51], [1.89, 6.7, 13.51], [-0.0, 5.38, 14.82], [0.0, 8.04, 14.78], [-1.89, 2.64, 14.84], [1.9, 6.57, 16.17], [-1.91, 4.0, 16.14], [0.06, 7.86, 17.28], [-0.02, 5.12, 17.34], [1.88, 5.23, 17.61], [-1.85, 3.58, 18.65], [1.33, 6.6, 18.88], [-3.4, 4.39, 34.01], [-0.56, 6.4, 34.0], [-1.29, 2.9, 33.02], [-2.67, 7.89, 33.03], [-3.87, 2.72, 31.77], [-1.98, 5.4, 31.77], [-4.78, 5.36, 31.07], [0.81, 5.43, 31.07], [-2.23, 3.56, 29.57], [-1.74, 7.23, 29.57], [0.13, 1.9, 29.55], [3.48, 3.54, 29.55], [-4.92, 5.45, 28.18], [0.96, 5.34, 28.18], [-0.09, 0.03, 27.33], [1.81, 2.71, 27.32], [-0.93, 2.66, 26.47], [-3.03, 8.13, 26.48], [1.52, 0.91, 25.15], [2.08, 4.54, 25.12], [-3.66, 4.6, 25.03], [-0.29, 6.2, 24.86], [-1.02, 2.73, 23.24], [-2.76, 7.95, 23.21], [-3.73, 2.89, 22.88], [-2.08, 5.22, 22.85], [-0.08, 1.96, 20.02], [0.08, 5.99, 21.1], [-3.86, 4.69, 20.76], [-3.69, 8.55, 20.1]], "largest_force_eV_per_A": 0.048}, "notes_on_the_results": {"warnings": ["The joined cell has rearranged, moving an atom of Te in TaTe₄ by 4.0 Å, and another search could end elsewhere.", "The crystals have begun to react or mix, and the values include that. These atoms have lost at least half of their shortest bonds to their own crystal, and are bonded to the other: 2 Te of TaTe₄ (from Ta to Fe)."]}, "run_times": ["structure search with the learned potential PET-MAD and D3 (105 atoms): 167 s on 16 vCPUs (AMD EPYC).", "r²SCAN+rVV10 relaxation of a slab in our DFT code, 11 runs (30 to 105 atoms): 58 to 3,922 s each on 16 vCPUs (AMD EPYC, Intel Xeon).", "r²SCAN+rVV10 single point of a slab in our DFT code, 3 runs (105 atoms): 331 to 389 s each on 60 vCPUs (AMD EPYC, Intel Xeon).", "r²SCAN+rVV10 single point of a slab in our DFT code, 4 runs (30 to 75 atoms): 48 to 339 s each on 16 vCPUs (Intel Xeon)."]}